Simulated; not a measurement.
{"material": "amorphous Nb₀.₇Al₀.₃O₂.₂ on monolayer WSe₂", "family": "amorphous insulators on monolayer channels", "design": {"channel": "WSe2", "host": "Nb", "guest": "Al", "share": 0.3, "nitrogen": 0}, "what": "one cell of amorphous Nb₀.₇Al₀.₃O₂.₂", "formula": "Al9Nb21O66", "method": "Quenched from the melt with the learned potential PET-MAD, which also gave the vibrations, and relaxed with its cell in r²SCAN (our DFT code). The gap with vibrations is from one snapshot, so its difference from the gap at rest is noisy. A gap is at Γ. It passes over one filled level for every 20 anions, and up to as many empty ones that are spread over fewer than ten atoms. The number of empty levels that are passed over is 0 in r²SCAN, 0 in HSE06, and in dielectric-dependent PBE0 0 at rest and 1 in the snapshot. So those four gaps may not all end on the same level. With no empty level passed over in each, and the same filled ones, the gaps would be 3.20, 4.23, 5.25 and 5.32 eV. Our DFT code is version 0.2.0, and VASP is version 6.6.1, in our patched build r10. PET-MAD gives forces in two ways, as the gradient of its energy and by a quicker direct prediction, which needn't agree with it. This cell was quenched with the gradient, and the glasses in the method's own check against measurements with the direct forces. The optical permittivity is from r²SCAN in VASP.", "check_against_measurements": {"summary": "This method failed its check, against 20 barriers for holes by photoemission on MoS₂ and WS₂ of one or more layers. A change of insulator was 1.31 eV off (root mean square), where 0.5 was allowed and predicting no change gives 1.28. The values were 1.0 eV off, and the worst, one each of TiO₂ and ZnO, 2.5 eV. Three changes of channel on silica were 0.95 eV off, against 0.57. Six conduction edges by internal photoemission were from 0.4 eV too low to 1.4 eV too high. These figures are from before hydrogen was tethered to the anions in the melt. The channel's gap, which the barrier for electrons subtracts, is unchecked, as are the density, the permittivity and the bonds.", "properties": {}}, "caveats": ["By our own rule, a cell is partly crystallised if its cations' strongest Bragg peak is over half a perfect crystal's. Glassy ones have 0.15 to 0.4 of it, and some lie between.", "The hybrid's gaps of these glasses can miss those of real films by about 2 eV either way. Silica's is 9.9 eV against a measured 8.9 (Afanas'ev and Stesmans, 2000)."], "quench_ps": 13.8, "partly_crystallised": false, "density_g_cm3": 3.539, "optical_permittivity_zz": 3.587, "gap_ev": {"r2scan": 3.199, "hse06": 4.225, "dielectric_dependent_pbe0": 5.252, "dielectric_dependent_pbe0_with_vibrations": null}, "cations": {"Al": {"anions_around": 4.444, "median_bond_angstrom": 1.78}, "Nb": {"anions_around": 5.0, "median_bond_angstrom": 1.896}}, "largest_force_left_ev_angstrom": 0.031, "structure_from_learned_potential": {"lattice_angstrom": [[11.472, 0.0, 0.0], [0.0, 11.472, 0.0], [0.0, 0.0, 11.472]], "sites_fractional": [["Nb", 0.2582, 0.5014, 0.4122], ["Al", 0.9971, 0.9171, 0.8861], ["O", 0.7342, 0.8331, 0.4462], ["Al", 0.2393, 0.5803, 0.6897], ["O", 0.3923, 0.4549, 0.9974], ["O", 0.6262, 0.2573, 0.5282], ["O", 0.244, 0.2266, 0.7167], ["Nb", 0.9454, 0.6677, 0.7118], ["O", 0.7704, 0.3003, 0.3366], ["O", 0.1042, 0.6462, 0.7111], ["O", 0.4005, 0.1258, 0.4409], ["O", 0.8155, 0.4261, 0.1288], ["Nb", 0.8084, 0.1995, 0.4648], ["O", 0.9465, 0.4844, 0.6969], ["O", 0.7741, 0.1946, 0.1144], ["O", 0.8385, 0.7682, 0.0459], ["O", 0.3434, 0.2756, 0.1216], ["O", 0.8605, 0.2944, 0.5821], ["O", 0.0182, 0.3054, 0.1623], ["O", 0.5893, 0.1298, 0.7485], ["Al", 0.6586, 0.9334, 0.5437], ["O", 0.5203, 0.8586, 0.5957], ["Nb", 0.8025, 0.0449, 0.0751], ["O", 0.3204, 0.9266, 0.0389], ["Nb", 0.3535, 0.757, 0.273], ["O", 0.1119, 0.0571, 0.5631], ["Nb", 0.9603, 0.422, 0.057], ["O", 0.4076, 0.0666, 0.2191], ["O", 0.9059, 0.6878, 0.5535], ["O", 0.1486, 0.4055, 0.0202], ["Al", 0.1937, 0.9448, 0.4752], ["Nb", 0.3864, 0.8387, 0.6831], ["Nb", 0.0084, 0.7039, 0.4186], ["Nb", 0.6879, 0.3314, 0.1989], ["O", 0.0924, 0.5684, 0.4254], ["O", 0.44, 0.3228, 0.6012], ["O", 0.3238, 0.645, 0.4024], ["Nb", 0.4784, 0.262, 0.4312], ["O", 0.8922, 0.008, 0.9427], ["O", 0.1051, 0.0076, 0.8239], ["O", 0.4601, 0.9311, 0.81], ["Nb", 0.1218, 0.1205, 0.708], ["Nb", 0.3245, 0.083, 0.0875], ["Nb", 0.8864, 0.3487, 0.7428], ["O", 0.595, 0.3079, 0.0467], ["O", 0.7067, 0.9358, 0.6968], ["O", 0.106, 0.813, 0.4712], ["Nb", 0.2283, 0.7969, 0.984], ["O", 0.3197, 0.8961, 0.3881], ["O", 0.7148, 0.3529, 0.7517], ["O", 0.2305, 0.7708, 0.1771], ["O", 0.3794, 0.3924, 0.3921], ["O", 0.7544, 0.0619, 0.5189], ["Nb", 0.4532, 0.3078, 0.9818], ["Nb", 0.1932, 0.3248, 0.1761], ["O", 0.9962, 0.221, 0.7416], ["O", 0.1703, 0.1318, 0.1198], ["O", 0.9133, 0.3689, 0.9097], ["O", 0.4393, 0.6473, 0.1909], ["O", 0.665, 0.0279, 0.969], ["O", 0.2414, 0.6382, 0.982], ["Al", 0.4359, 0.9934, 0.3541], ["O", 0.2118, 0.4686, 0.2532], ["Nb", 0.6164, 0.9659, 0.8247], ["Nb", 0.0537, 0.1152, 0.2674], ["O", 0.9503, 0.0395, 0.1676], ["O", 0.6437, 0.8045, 0.8844], ["O", 0.7361, 0.95, 0.198], ["O", 0.1685, 0.2439, 0.314], ["O", 0.9459, 0.1544, 0.3879], ["O", 0.3516, 0.6787, 0.6687], ["O", 0.4584, 0.3292, 0.8084], ["O", 0.1289, 0.0009, 0.34], ["O", 0.0598, 0.8238, 0.0039], ["O", 0.4035, 0.147, 0.9569], ["Nb", 0.6591, 0.8555, 0.3053], ["Al", 0.5832, 0.6025, 0.1706], ["Al", 0.3242, 0.3563, 0.7009], ["O", 0.6079, 0.4658, 0.2295], ["O", 0.2779, 0.9254, 0.6087], ["O", 0.9485, 0.8123, 0.7839], ["O", 0.6385, 0.599, 0.0262], ["O", 0.2638, 0.4701, 0.7961], ["O", 0.4887, 0.8597, 0.2586], ["O", 0.5588, 0.2481, 0.2934], ["Nb", 0.5812, 0.2754, 0.6949], ["Al", 0.9739, 0.7288, 0.1071], ["O", 0.5777, 0.9779, 0.4107], ["Al", 0.2536, 0.4927, 0.949], ["O", 0.2529, 0.4656, 0.5811], ["Nb", 0.7378, 0.6933, 0.9447], ["O", 0.6668, 0.7064, 0.2455], ["O", 0.8204, 0.6196, 0.8231], ["O", 0.991, 0.5821, 0.064], ["O", 0.9722, 0.7348, 0.2617], ["O", 0.2641, 0.8201, 0.8348]]}, "structure_after_r2scan": {"lattice_angstrom": [[11.715, -0.062, 0.197], [-0.062, 11.604, -0.031], [0.197, -0.031, 11.221]], "sites_fractional": [["Nb", 0.2679, 0.5024, 0.4136], ["Al", 0.0002, 0.9155, 0.8834], ["O", 0.7221, 0.8309, 0.4452], ["Al", 0.2411, 0.5779, 0.6953], ["O", 0.3942, 0.4577, 0.0041], ["O", 0.6243, 0.2549, 0.527], ["O", 0.2463, 0.23, 0.7233], ["Nb", 0.9502, 0.6635, 0.7117], ["O", 0.7708, 0.296, 0.3318], ["O", 0.1033, 0.6308, 0.7184], ["O", 0.4028, 0.1271, 0.4408], ["O", 0.8198, 0.4279, 0.1276], ["Nb", 0.8023, 0.194, 0.4603], ["O", 0.9363, 0.4815, 0.686], ["O", 0.773, 0.1974, 0.1053], ["O", 0.8362, 0.7585, 0.0495], ["O", 0.3404, 0.276, 0.1265], ["O", 0.8533, 0.284, 0.5816], ["O", 0.0161, 0.31, 0.1644], ["O", 0.5822, 0.1273, 0.7486], ["Al", 0.6493, 0.9332, 0.5432], ["O", 0.5133, 0.862, 0.5977], ["Nb", 0.8015, 0.0468, 0.0717], ["O", 0.303, 0.9352, 0.0409], ["Nb", 0.3584, 0.7569, 0.2729], ["O", 0.1235, 0.0635, 0.5596], ["Nb", 0.9649, 0.4226, 0.0555], ["O", 0.4091, 0.0677, 0.2148], ["O", 0.9143, 0.6876, 0.5511], ["O", 0.1528, 0.4077, 0.0233], ["Al", 0.1957, 0.9469, 0.4733], ["Nb", 0.3798, 0.8412, 0.6877], ["Nb", 0.0208, 0.703, 0.417], ["Nb", 0.6915, 0.3339, 0.1949], ["O", 0.107, 0.5728, 0.4263], ["O", 0.4447, 0.3264, 0.6028], ["O", 0.3336, 0.646, 0.4062], ["Nb", 0.4792, 0.2628, 0.431], ["O", 0.8896, 0.999, 0.9384], ["O", 0.1014, 0.0144, 0.8227], ["O", 0.4567, 0.9245, 0.8206], ["Nb", 0.1239, 0.1281, 0.7076], ["Nb", 0.3226, 0.0877, 0.0876], ["Nb", 0.8839, 0.3464, 0.7394], ["O", 0.5945, 0.3125, 0.0469], ["O", 0.7002, 0.9353, 0.6962], ["O", 0.1109, 0.8155, 0.4714], ["Nb", 0.2212, 0.798, 0.9902], ["O", 0.3204, 0.8996, 0.384], ["O", 0.7146, 0.3436, 0.7575], ["O", 0.2369, 0.7676, 0.1796], ["O", 0.3832, 0.3913, 0.3896], ["O", 0.7437, 0.0592, 0.5141], ["Nb", 0.4529, 0.3115, 0.9905], ["Nb", 0.1875, 0.3236, 0.1794], ["O", 0.9992, 0.2263, 0.7322], ["O", 0.1688, 0.1392, 0.1193], ["O", 0.9206, 0.3683, 0.9067], ["O", 0.4406, 0.645, 0.1888], ["O", 0.6657, 0.0305, 0.9685], ["O", 0.2403, 0.6415, 0.9794], ["Al", 0.4366, 0.9952, 0.35], ["O", 0.218, 0.465, 0.2552], ["Nb", 0.6101, 0.965, 0.8279], ["Nb", 0.0519, 0.1109, 0.2662], ["O", 0.9482, 0.0464, 0.1618], ["O", 0.6469, 0.8082, 0.8911], ["O", 0.7384, 0.9501, 0.1956], ["O", 0.1537, 0.246, 0.3203], ["O", 0.9406, 0.1456, 0.3889], ["O", 0.3461, 0.6827, 0.6742], ["O", 0.4592, 0.3292, 0.8131], ["O", 0.1286, 0.9984, 0.3344], ["O", 0.0559, 0.8235, 0.0057], ["O", 0.4084, 0.1497, 0.9582], ["Nb", 0.6546, 0.8546, 0.302], ["Al", 0.5815, 0.5988, 0.1709], ["Al", 0.3305, 0.356, 0.7074], ["O", 0.613, 0.4667, 0.233], ["O", 0.2774, 0.9254, 0.6096], ["O", 0.959, 0.8087, 0.7804], ["O", 0.6363, 0.5948, 0.0221], ["O", 0.2727, 0.4707, 0.8012], ["O", 0.4894, 0.8598, 0.2509], ["O", 0.5632, 0.2485, 0.2907], ["Nb", 0.5818, 0.2727, 0.6976], ["Al", 0.9695, 0.724, 0.1047], ["O", 0.5729, 0.976, 0.4069], ["Al", 0.26, 0.4967, 0.9568], ["O", 0.2576, 0.4657, 0.583], ["Nb", 0.7355, 0.6938, 0.945], ["O", 0.6602, 0.7067, 0.2413], ["O", 0.8204, 0.6224, 0.8198], ["O", 0.9946, 0.5814, 0.0589], ["O", 0.9774, 0.7318, 0.261], ["O", 0.2558, 0.8271, 0.8378]]}, "notes_on_the_results": {"why_null": "Values of dielectric_dependent_pbe0_with_vibrations that aren't known to be sound are left out."}, "run_times": ["r²SCAN and HSE06 on the channel in our DFT code, 2 runs (3 to 12 atoms): 24 to 45 s each on 16 vCPUs (AMD EPYC, Intel Xeon).", "melt and quench of the film with PET-MAD, 16 runs (140 atoms): 1,590 to 2,674 s each on 4 vCPUs (AMD EPYC).", "relaxation of the sheet on the film with PET-MAD and D3, 16 runs (176 atoms): 447 to 1,049 s each on 4 vCPUs (AMD EPYC).", "r²SCAN+rVV10 relaxation of the stack in our DFT code, 16 runs (176 atoms): 77 to 198 s each on 16 vCPUs (AMD EPYC, Intel Xeon).", "melt, quench and vibrations of the glass with PET-MAD, on its energy's gradient, 6 runs (96 atoms): 3,819 to 3,945 s each on 4 vCPUs (AMD EPYC).", "r²SCAN relaxation of the glass in our DFT code, 6 runs (96 atoms): 129 to 460 s each on 16 vCPUs (AMD EPYC, Intel Xeon).", "levels of the glass in our DFT code, once with HSE06 and twice with dielectric-dependent PBE0, 6 runs (96 atoms): 182 to 456 s each on 16 vCPUs (AMD EPYC, Intel Xeon)."]}